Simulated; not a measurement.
{"formula": "PaSi2", "space_group": "P6/mmm", "property": "Bader charges", "method": {"name": "r²SCAN, with Bader's analysis of the density", "program": "our DFT code", "known_error": "In our tests on over 100 crystals, our DFT code's and VASP's mean charges of an element differed by 0.01 e in the median, and by about 0.3 e at most, in perchlorates, where our DFT code's match a calculation with all the electrons."}, "notes": ["A Bader charge is not an oxidation state: in a salt it's usually smaller, and in an alloy it also counts how the atoms share the space.", "Our own script averages the atoms' charges, and gives any maximum of the density on a bond between two like atoms of a non-metal or metalloid to those atoms.", "Electrons between the atoms, as in an electride, count as an atom's unless the density has a maximum there.", "The values leave out spin–orbit coupling.", "The remaining notes are on the crystal's structure and ground state.", "Few compounds of Pa have been made, so a missing competing phase is likelier than usual.", "DFT can miss strong correlation in the 5f bands of protactinium, so the real states at the Fermi level may be quite different."], "values": {"mean_charges_e": {"Pa": 1.54, "Si": -0.77}, "mean_basin_volumes_Å3": {"Pa": 20.6, "Si": 17.3}}, "structure": {"cell": {"a": 4.035, "c": 3.925}, "sites": [["Pa", "1a", 0, 0, 0], ["Si", "2d", "1/3", "2/3", 0.5]], "relaxed_in": "r²SCAN", "starting_structure": "a calculated one, made by putting other elements into a structure from the Materials Project or the Crystallography Open Database and relaxing it with the learned potential PET-OMat"}, "ground_state": {"method": "r²SCAN", "program": "our DFT code", "energy_above_hull_meV_per_atom": 0, "magnetic_order": "none"}, "run_times": {"this_property": ["Our DFT code, r²SCAN single point with Bader charges (3 atoms, 17×17×17 k-mesh): 27 s on 4 vCPUs (Intel Xeon)."]}}